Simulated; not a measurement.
{"formula": "HgCd4Se5", "space_group": "R3m", "property": "lattice thermal conductivity", "of": {"temperature_K": 300}, "method": {"name": "the phonons' Boltzmann equation with three-phonon, four-phonon and isotope scattering, and wave-like tunnelling between branches, on forces from r²SCAN+rVV10", "program": "The DFT code, phono3py 4.13 and FourPhonon 1.3, with our own scripts for the force constants", "known_error": "In our test of r²SCAN near 300 K on 7 crystals with such strongly damped phonons, it was typically a factor of 1.4 from the measured value, and mostly too low."}, "notes": ["Hg and Cd are ordered here on sites with like surroundings, over which a real sample may mix them at random. The conductivity is the ordered model's. Scattering by disorder is left out, so the disordered alloy's may be several times lower, above all where it mixes unlike masses.", "The conductivity is a mean over directions, for the perfect lattice as it is at 0 K, whether or not that survives to this temperature.", "The force constants were fitted to the forces in 142 randomly displaced supercells, with Born charges found by perturbation theory with r²SCAN.", "The strongest bonds set the cubic forces' share, which says little of a loosely held atom.", "The carriers' medians are weighted by the heat that each mode carries, and that of the free path needn't be the product of the other two. These medians follow whichever modes still carry the heat, so more scattering can raise them.", "Branches are counted from the lowest at each wavevector.", "The phonons' mesh has 867 wavevectors, and a listed mode's share of the heat is that of all its equivalent wavevectors together. The modes nearest Γ also stand for the longer waves that the mesh misses, so their shares, and those of the lowest frequencies, depend on the mesh. The four-phonon rates are sampled at random, so the lifetime and share of a mode that is scattered mostly that way can be far off.", "Tunnelling between branches is in the conductivity, and is left out of the shares of the heat and of the medians.", "The grains' walls are taken to scatter every phonon. The values by axis within one grain have the bulk crystal's tunnelling.", "An element's sites are numbered in the order in which the structure lists them.", "Wavevectors q are in the reciprocal axes of the conventional cell.", "The values leave out spin–orbit coupling."], "caution": "Some of these results are doubtful; see the notes after them.", "values": {"conductivity_W_per_m_K": 1.4, "conductivity_by_axis_W_per_m_K": {"a": 1.6, "b": 1.6, "c": 0.93}, "isotopically_pure_conductivity_W_per_m_K": 1.4, "conductivity_in_100_nm_grains_W_per_m_K": 1.1, "conductivity_by_axis_within_one_100_nm_grain_W_per_m_K": {"a": 1.3, "b": 1.3, "c": 0.6}, "frequency_below_which_heat_is_carried_in_100_nm_grains_cm-1": {"50%": 41, "90%": 101}, "percent_of_heat_by_the_lowest_three_branches_in_100_nm_grains": 18, "lattice_thermal_diffusivity_mm2_per_s": 0.98, "isochoric_heat_capacity_MJ_per_m3_K": 1.4, "heat_carriers": {"median_free_path_nm": 15, "median_speed_km_per_s": 1.5, "median_lifetime_ps": 9.1, "percent_of_heat_capacity_that_carries_half_the_heat": 2.1}, "frequency_below_which_heat_is_carried_cm-1": {"50%": 38, "90%": 93}, "percent_of_heat_by_frequency_cm-1": {"0 to 20": 26, "20 to 40": 30, "40 to 60": 22, "60 to 80": 8, "80 to 100": 6, "100 to 120": 7, "over 120": 2}, "percent_of_heat_by_branch": {"1": 13, "2": 11, "3": 3, "4": 7, "5": 6, "6": 4, "7 to 30": 56}, "modes_that_carry_the_most_heat": [{"branch": 1, "at": "q = (1/17, 0, 0)", "equivalent_wavevectors": 6, "frequency_cm-1": 7, "speed_km_per_s": 1.6, "lifetime_ps": 170, "percent_of_heat": 5.7}, {"branch": 2, "at": "q = (1/17, 0, 0)", "equivalent_wavevectors": 6, "frequency_cm-1": 8, "speed_km_per_s": 1.5, "lifetime_ps": 150, "percent_of_heat": 4.4}, {"branch": 7, "at": "q = (0, 0, 1)", "equivalent_wavevectors": 2, "frequency_cm-1": 23, "speed_km_per_s": 3.6, "lifetime_ps": 38, "percent_of_heat": 3.1}, {"branch": 7, "at": "q = (1/17, 0, 1)", "equivalent_wavevectors": 6, "frequency_cm-1": 27, "speed_km_per_s": 2.6, "lifetime_ps": 22, "percent_of_heat": 1.9}, {"branch": 4, "at": "q = (1/17, 0, 0)", "equivalent_wavevectors": 6, "frequency_cm-1": 19, "speed_km_per_s": 3.0, "lifetime_ps": 14, "percent_of_heat": 1.6}, {"branch": 12, "at": "q = (1/17, 1/17, 1)", "equivalent_wavevectors": 12, "frequency_cm-1": 51, "speed_km_per_s": 2.9, "lifetime_ps": 11, "percent_of_heat": 1.6}, {"branch": 1, "at": "q = (1/17, 0, 1)", "equivalent_wavevectors": 6, "frequency_cm-1": 13, "speed_km_per_s": 1.5, "lifetime_ps": 54, "percent_of_heat": 1.6}, {"branch": 10, "at": "q = (1/17, 1/17, 1)", "equivalent_wavevectors": 12, "frequency_cm-1": 39, "speed_km_per_s": 3.0, "lifetime_ps": 8.6, "percent_of_heat": 1.6}], "heat_capacity_weighted_anharmonic_linewidth_percent_of_frequency": 4.7, "that_linewidth_without_four_phonon_scattering_percent": 2.5, "cubic_forces_at_classical_thermal_displacements_percent_of_harmonic": 25, "four_phonon_percent_of_heat_carrying_phonons_scattering": 36, "tunnelling_percent_of_conductivity": 8}, "structure": {"cell": {"a": 4.322, "c": 52.879}, "sites": [["Hg", "3a", 0, 0, 0], ["Cd", "3a", 0, 0, 0.1997], ["Cd", "3a", 0, 0, 0.4], ["Cd", "3a", 0, 0, 0.5995], ["Cd", "3a", 0, 0, 0.7999], ["Se", "3a", 0, 0, 0.0503], ["Se", "3a", 0, 0, 0.2497], ["Se", "3a", 0, 0, 0.45], ["Se", "3a", 0, 0, 0.6494], ["Se", "3a", 0, 0, 0.8499]], "relaxed_in": "r²SCAN+rVV10", "starting_structure": "a calculated one from the Alexandria database"}, "ground_state": {"method": "r²SCAN+rVV10", "program": "dft", "energy_above_hull_meV_per_atom": 7, "magnetic_order": "none"}, "notes_on_the_results": {"notes": ["The conductivity would be 76% higher without four-phonon scattering, and 1% lower in the relaxation-time approximation. The rise without four-phonon scattering is more than those collisions' share suggests, partly since it rests on modes with little other scattering, which are sampled coarsely.", "Our own correction for the longest sound waves, which phono3py's mesh samples poorly, gives 9% of the conductivity.", "Tunnelling isn't calculated again for the mean values without four-phonon scattering, with one isotope of each element and in grains, but is held at 0.11 W/(m K).", "By the fitted force constants, the lowest optical mode at Γ is 18 cm⁻¹, moving the atoms mostly perpendicular to c, with 56% of its kinetic energy on Hg, 26% on Se (14% on Se4) and 19% on Cd; and the lowest mode of the waves that double the cell, at q = (0, 0, 3/2), is 11 cm⁻¹, moving the atoms mostly perpendicular to c, with 49% of its kinetic energy on Hg, 30% on Se (16% on Se4) and 21% on Cd (12% on Cd3). Under 40 cm⁻¹ the fit can be off by tens of cm⁻¹, and can hide a weak instability.", "At 300 K its phonons are strongly damped. Heat then also shifts their frequencies, which is left out, and can change the value by a third or more.", "A separate calculation of its harmonic spectrum, by frozen waves, found no imaginary mode at its own wavevectors.", "The remaining notes are on the crystal's structure and ground state.", "In r²SCAN+rVV10, a gap as narrow as this crystal's is often half the real one, or less."]}, "run_times": {"this_property": ["Drawing of randomly displaced supercells: 2 s on 4 vCPUs (AMD EPYC).", "r²SCAN+rVV10 single point, 146 runs: from 26 s (30 atoms, 36 k-points) to 1.9 min (50 atoms, 24 k-points) on 16 vCPUs (AMD EPYC), summing to 2.4 h.", "r²SCAN DFPT permittivity and Born charges with their ground state (10 atoms, 169 k-points, further k-points of its own for the field's response): 67 s on 16 vCPUs (AMD EPYC).", "phono3py and FourPhonon, phonon Boltzmann transport with three-phonon scattering and randomly sampled four-phonon processes, after a fit of force constants to given forces (10 atoms, 867 three-phonon q-points): 2.8 min on 16 vCPUs (AMD EPYC).", "Together these used 39 vCPU-hours."]}}